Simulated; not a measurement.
{"formula": "ScPt2Al", "space_group": "Fm-3m", "property": "phonon-limited electrical resistivity", "method": {"name": "An attempt at harmonic phonons and their coupling to the electrons by linear response in PBEsol, with spin–orbit coupling", "program": "dft", "known_error": "In our tests on 16 heavy metals it gave 0.6 to 1.3 times the measured resistivities, and typically 0.85 times."}, "notes": ["The second relaxation has no spin–orbit coupling.", "It's in PBEsol since we don't run r²SCAN's linear response with spin–orbit coupling."], "structure": {"cell": {"a": 6.351}, "sites": [["Sc", "4a", 0, 0, 0], ["Pt", "8c", 0.25, 0.25, 0.25], ["Al", "4b", 0.5, 0.5, 0.5]], "relaxed_in": "r²SCAN", "starting_structure": "a calculated one from the Materials Cloud three-dimensional crystals database, as copied in the data set Massive Atomic Diversity"}, "values": {"resistivity_300K_microohm_cm": null}, "ground_state": {"method": "r²SCAN", "program": "dft", "energy_above_hull_meV_per_atom": 80, "magnetic_order": "none"}, "notes_on_the_results": {"notes": ["No value is given. In PBEsol it has an imaginary harmonic phonon, of 2.8i meV at q = (0.33, 0.33, 0.33) in the reciprocal axes of the cell that is given. The crystal may distort, or be held by its atoms' own motion, or the functional may be wrong. A mode this small can also come from too few k-points. Over the two modes of that frequency, Pt has 70% of the atoms' mean square displacement and Sc 21%. Of the mean square motion between Pt and its nearest neighbours (Al and Sc), 19% is along the bonds and the rest across them. For the linear response, the crystal was first relaxed again in PBEsol, where its volume is 1.5% smaller.", "The remaining notes are on the crystal's structure and ground state.", "Another structure of this formula, one from OQMD in space group P6_3/mmc, lies 65 meV per atom below the crystal."]}, "run_times": {"this_property": ["PBEsol single point (4 atoms, 5×5×5 k-mesh): 5 s on 4 vCPUs (Intel Xeon).", "PBEsol relaxation, 2 runs (4 atoms): 7 s (9×9×9 k-mesh, 5 steps) and 12 s (15×15×15 k-mesh, 4 steps) on 4 vCPUs (Intel Xeon).", "PBEsol+SOC DFPT electron–phonon coupling with its ground state, Boltzmann resistivity and Eliashberg equations, stopped early after an imaginary phonon (4 atoms, 9×9×9 k-mesh, 3×3×3 q-mesh): 92 s on 60 vCPUs (Intel Xeon).", "Together these used 94 vCPU-minutes."]}}